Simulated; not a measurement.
{"series": "On fluorinated β-Ga₂O₃(010), with 11.6 F per nm², one Ga atom takes one OH after another", "what_changes": "their number", "about": "These values are gathered from the members' own records, and the series may have further members that aren't given here. A pair of members is compared in the methods that have both. The methods disagree on it if two put it in opposite orders, each by more than any stated margin, and it's otherwise too close to tell if one is within that margin. Signs are counted likewise. A percentage is null where the mean size is within the margin. Agreement between methods doesn't show that they're right.", "quantities": [{"quantity": "the energy to take up the last ligand from its acid, in eV", "methods_and_checks": ["A model of a step in thermal atomic layer etching. Materials and reagents are varied systematically, so this pair needn't be a known or workable etch. Each value is the energy of its equation's right side less the left, so a large positive one is a very unfavourable step. What isn't in square brackets is a gas. Each gas is the one written molecule, though some would condense or form dimers, as those of Al and Ga do strongly. Plane-wave PAW DFT, with no zero-point terms. Learned potentials proposed the structures, r²SCAN+rVV10 converged them, and any other method is a single point on those. RPBE has no dispersion term, so can put a state that dispersion binds, as it does a large adsorbed molecule, far too high. This sort missed our check against the temperatures at which chlorosilanes and TiCl₄ begin to etch fluoride powders, which tests only an order. Over 17 cases, the energy of an atom's whole removal from one flat face in r²SCAN+rVV10 put 28 of 38 like pairs (74%) in the measured order, where the mark was 75% and chance gives 50%. Those cases rest on seven slabs, and no other ligand or sort of surface was tested. With two or more ligands on the atom, one search alone can miss a far lower form. "], "members": [{"member": "1", "note": "[surface] + H₂O → [Ga with 1 OH] + HF. The whole face can rebuild to a lower form.", "r²SCAN+rVV10": -0.08, "HSE06-D3(BJ)": -0.14, "rev-vdW-DF2": -0.12, "RPBE": -0.03, "ωB97M-V": -0.1}, {"member": "2", "note": "[Ga with 1 OH] + H₂O → [Ga with 2 OH] + HF. The whole face can rebuild to a lower form.", "r²SCAN+rVV10": -0.04, "HSE06-D3(BJ)": -0.09, "rev-vdW-DF2": -0.08, "RPBE": 0.02, "ωB97M-V": -0.07}, {"member": "3", "note": "[Ga with 2 OH] + H₂O → [Ga with 3 OH] + HF. The whole face can rebuild to a lower form.", "r²SCAN+rVV10": 0.15, "HSE06-D3(BJ)": 0.1, "rev-vdW-DF2": 0.11, "RPBE": 0.26, "ωB97M-V": 0.12}], "agreement": {"margin": 0.03, "all methods but RPBE": {"on_each_member's_sign": {"agree": 3, "disagree": 0}, "on_each_pair's_order": {"agree": 2, "disagree": 0, "too_close_to_tell": 1}}, "all methods": {"on_each_member's_sign": {"agree": 1, "disagree": 0, "too_close_to_tell": 2}, "on_each_pair's_order": {"agree": 2, "disagree": 0, "too_close_to_tell": 1}}, "HSE06-D3(BJ) against r²SCAN+rVV10": {"on_each_member's_sign": {"agree": 3, "disagree": 0}, "on_each_pair's_order": {"agree": 3, "disagree": 0}, "mean_difference": -0.0533, "mean_absolute_difference_as_percent_of_the_mean_size": 59.3, "mean_absolute_difference_in_changes_between_members_as_percent_of_their_mean_size": 4.3}, "rev-vdW-DF2 against r²SCAN+rVV10": {"on_each_member's_sign": {"agree": 3, "disagree": 0}, "on_each_pair's_order": {"agree": 3, "disagree": 0}, "mean_difference": -0.04, "mean_absolute_difference_as_percent_of_the_mean_size": 44.4, "mean_absolute_difference_in_changes_between_members_as_percent_of_their_mean_size": 0.0}, "ωB97M-V against r²SCAN+rVV10": {"on_each_member's_sign": {"agree": 3, "disagree": 0}, "on_each_pair's_order": {"agree": 2, "disagree": 0, "too_close_to_tell": 1}, "mean_difference": -0.0267, "mean_absolute_difference_as_percent_of_the_mean_size": 29.6, "mean_absolute_difference_in_changes_between_members_as_percent_of_their_mean_size": 4.3}, "RPBE against r²SCAN+rVV10": {"on_each_member's_sign": {"agree": 1, "disagree": 0, "too_close_to_tell": 2}, "on_each_pair's_order": {"agree": 3, "disagree": 0}, "mean_difference": 0.0733, "mean_absolute_difference_as_percent_of_the_mean_size": 81.5, "mean_absolute_difference_in_changes_between_members_as_percent_of_their_mean_size": 26.1}}}, {"quantity": "the energy for the atom to leave with its ligands, in eV", "methods_and_checks": ["A model of a step in thermal atomic layer etching. Materials and reagents are varied systematically, so this pair needn't be a known or workable etch. Each value is the energy of its equation's right side less the left, so a large positive one is a very unfavourable step. What isn't in square brackets is a gas. Each gas is the one written molecule, though some would condense or form dimers, as those of Al and Ga do strongly. Plane-wave PAW DFT, with no zero-point terms. Learned potentials proposed the structures, r²SCAN+rVV10 converged them, and any other method is a single point on those. RPBE has no dispersion term, so can put a state that dispersion binds, as it does a large adsorbed molecule, far too high. This sort missed our check against the temperatures at which chlorosilanes and TiCl₄ begin to etch fluoride powders, which tests only an order. Over 17 cases, the energy of an atom's whole removal from one flat face in r²SCAN+rVV10 put 28 of 38 like pairs (74%) in the measured order, where the mark was 75% and chance gives 50%. Those cases rest on seven slabs, and no other ligand or sort of surface was tested. With two or more ligands on the atom, one search alone can miss a far lower form. "], "members": [{"member": "1", "note": "[Ga with 1 OH] → [vacancy] + GaF₂(OH). In r²SCAN+rVV10 the vacancy can heal by 1.2 eV. The whole face can rebuild to a lower form.", "r²SCAN+rVV10": 5.22, "HSE06-D3(BJ)": 4.64, "rev-vdW-DF2": 4.25, "RPBE": 2.42, "ωB97M-V": 5.17}, {"member": "2", "note": "[Ga with 2 OH] → [vacancy] + GaF(OH)₂. In r²SCAN+rVV10 the vacancy can heal by 1.2 eV. The whole face can rebuild to a lower form.", "r²SCAN+rVV10": 5.48, "HSE06-D3(BJ)": 4.93, "rev-vdW-DF2": 4.53, "RPBE": 2.63, "ωB97M-V": 5.44}, {"member": "3", "note": "[Ga with 3 OH] → [vacancy] + Ga(OH)₃. In r²SCAN+rVV10 the vacancy can heal by 1.2 eV. The whole face can rebuild to a lower form.", "r²SCAN+rVV10": 5.62, "HSE06-D3(BJ)": 5.1, "rev-vdW-DF2": 4.69, "RPBE": 2.68, "ωB97M-V": 5.59}], "agreement": {"margin": 0.03, "all methods but RPBE": {"on_each_member's_sign": {"agree": 3, "disagree": 0}, "on_each_pair's_order": {"agree": 3, "disagree": 0}}, "all methods": {"on_each_member's_sign": {"agree": 3, "disagree": 0}, "on_each_pair's_order": {"agree": 3, "disagree": 0}}, "HSE06-D3(BJ) against r²SCAN+rVV10": {"on_each_member's_sign": {"agree": 3, "disagree": 0}, "on_each_pair's_order": {"agree": 3, "disagree": 0}, "mean_difference": -0.55, "mean_absolute_difference_as_percent_of_the_mean_size": 10.1, "mean_absolute_difference_in_changes_between_members_as_percent_of_their_mean_size": 15.0}, "rev-vdW-DF2 against r²SCAN+rVV10": {"on_each_member's_sign": {"agree": 3, "disagree": 0}, "on_each_pair's_order": {"agree": 3, "disagree": 0}, "mean_difference": -0.95, "mean_absolute_difference_as_percent_of_the_mean_size": 17.5, "mean_absolute_difference_in_changes_between_members_as_percent_of_their_mean_size": 10.0}, "ωB97M-V against r²SCAN+rVV10": {"on_each_member's_sign": {"agree": 3, "disagree": 0}, "on_each_pair's_order": {"agree": 3, "disagree": 0}, "mean_difference": -0.04, "mean_absolute_difference_as_percent_of_the_mean_size": 0.7, "mean_absolute_difference_in_changes_between_members_as_percent_of_their_mean_size": 5.0}, "RPBE against r²SCAN+rVV10": {"on_each_member's_sign": {"agree": 3, "disagree": 0}, "on_each_pair's_order": {"agree": 3, "disagree": 0}, "mean_difference": -2.86, "mean_absolute_difference_as_percent_of_the_mean_size": 52.6, "mean_absolute_difference_in_changes_between_members_as_percent_of_their_mean_size": 35.0}}}, {"quantity": "the energy of the whole removal from this site, in eV", "methods_and_checks": ["A model of a step in thermal atomic layer etching. Materials and reagents are varied systematically, so this pair needn't be a known or workable etch. Each value is the energy of its equation's right side less the left, so a large positive one is a very unfavourable step. What isn't in square brackets is a gas. Each gas is the one written molecule, though some would condense or form dimers, as those of Al and Ga do strongly. Plane-wave PAW DFT, with no zero-point terms. Learned potentials proposed the structures, r²SCAN+rVV10 converged them, and any other method is a single point on those. RPBE has no dispersion term, so can put a state that dispersion binds, as it does a large adsorbed molecule, far too high. This sort missed our check against the temperatures at which chlorosilanes and TiCl₄ begin to etch fluoride powders, which tests only an order. Over 17 cases, the energy of an atom's whole removal from one flat face in r²SCAN+rVV10 put 28 of 38 like pairs (74%) in the measured order, where the mark was 75% and chance gives 50%. Those cases rest on seven slabs, and no other ligand or sort of surface was tested. With two or more ligands on the atom, one search alone can miss a far lower form. "], "members": [{"member": "1", "note": "[surface] + H₂O → [vacancy] + GaF₂(OH) + HF. In r²SCAN+rVV10 the vacancy can heal by 1.2 eV. The whole face can rebuild to a lower form.", "r²SCAN+rVV10": 5.14, "HSE06-D3(BJ)": 4.5, "rev-vdW-DF2": 4.13, "RPBE": 2.39, "ωB97M-V": 5.07}, {"member": "2", "note": "[surface] + 2 H₂O → [vacancy] + GaF(OH)₂ + 2 HF. In r²SCAN+rVV10 the vacancy can heal by 1.2 eV. The whole face can rebuild to a lower form.", "r²SCAN+rVV10": 5.36, "HSE06-D3(BJ)": 4.7, "rev-vdW-DF2": 4.32, "RPBE": 2.62, "ωB97M-V": 5.27}, {"member": "3", "note": "[surface] + 3 H₂O → [vacancy] + Ga(OH)₃ + 3 HF. In r²SCAN+rVV10 the vacancy can heal by 1.2 eV. The whole face can rebuild to a lower form.", "r²SCAN+rVV10": 5.65, "HSE06-D3(BJ)": 4.96, "rev-vdW-DF2": 4.6, "RPBE": 2.93, "ωB97M-V": 5.55}], "agreement": {"margin": 0.03, "all methods but RPBE": {"on_each_member's_sign": {"agree": 3, "disagree": 0}, "on_each_pair's_order": {"agree": 3, "disagree": 0}}, "all methods": {"on_each_member's_sign": {"agree": 3, "disagree": 0}, "on_each_pair's_order": {"agree": 3, "disagree": 0}}, "HSE06-D3(BJ) against r²SCAN+rVV10": {"on_each_member's_sign": {"agree": 3, "disagree": 0}, "on_each_pair's_order": {"agree": 3, "disagree": 0}, "mean_difference": -0.663, "mean_absolute_difference_as_percent_of_the_mean_size": 12.3, "mean_absolute_difference_in_changes_between_members_as_percent_of_their_mean_size": 9.8}, "rev-vdW-DF2 against r²SCAN+rVV10": {"on_each_member's_sign": {"agree": 3, "disagree": 0}, "on_each_pair's_order": {"agree": 3, "disagree": 0}, "mean_difference": -1.03, "mean_absolute_difference_as_percent_of_the_mean_size": 19.2, "mean_absolute_difference_in_changes_between_members_as_percent_of_their_mean_size": 7.8}, "ωB97M-V against r²SCAN+rVV10": {"on_each_member's_sign": {"agree": 3, "disagree": 0}, "on_each_pair's_order": {"agree": 3, "disagree": 0}, "mean_difference": -0.0867, "mean_absolute_difference_as_percent_of_the_mean_size": 1.6, "mean_absolute_difference_in_changes_between_members_as_percent_of_their_mean_size": 5.9}, "RPBE against r²SCAN+rVV10": {"on_each_member's_sign": {"agree": 3, "disagree": 0}, "on_each_pair's_order": {"agree": 3, "disagree": 0}, "mean_difference": -2.74, "mean_absolute_difference_as_percent_of_the_mean_size": 50.8, "mean_absolute_difference_in_changes_between_members_as_percent_of_their_mean_size": 5.9}}}]}